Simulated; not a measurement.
{"formula": "Ag6W3O8(TeO3)4", "space_group": "C2/c", "property": "point defect", "of": {"defect": "W vacancy", "site": ["W", "8f", 0.1648, 0.3074, 0.344]}, "method": {"name": "r²SCAN supercell at one k-point, searched from several starting structures in PBEsol, relaxed in VASP, given its energies by single points in our DFT code, corrected for its size, and set against HSE06's band edges", "program": "VASP 6.6.1 for the supercells' structures, with our DFT code for their energies, our DFT code for the band edges and the permittivity, and pydefect 0.10.1 for the correction", "known_error": "This sort of defect wasn't checked systematically, but donors' levels deeper than 0.1 eV were 0.4 eV from measured ones on average, and anion vacancies' 0.6 eV; formation energies were 0.5 eV off for Schottky and Frenkel pairs, nearly all in halides, and a like calculation of neutral oxygen vacancies was 0.8 eV off. All those tests but the oxygen vacancies' had VASP's energies for the supercells, and not our DFT code's. The cells weren't relaxed again in our DFT code, which would usually change the energies only slightly."}, "notes": ["Charges from +2 to −6 were calculated, in a supercell of 132 atoms whose images lie 11.7 Å apart. There, at one mean-value k-point, away from Γ, VASP relaxed 75 defect structures with PBEsol, and then, with r²SCAN, the best at each charge that the defect held. A relaxation stops, often at its first step in the second functional, once it is predicted to gain under 4 meV more in the first or 8 meV in the second, and that gain is counted. One that runs out of steps may have up to 50 meV left. The size correction (after Kumagai and Oba) uses a static permittivity of 17 to 28 by axis.", "The remaining notes are on the crystal's structure and ground state.", "r²SCAN puts Cu's and Ag's filled d levels too high, so such a compound's gap is typically 0.8 to 1.5 eV too narrow, and can close.", "With spin–orbit coupling a gap in r²SCAN is usually too narrow, so it needn't be nearer the real one than the gap without."], "caution": "Some of these results are doubtful; see the notes after them.", "structure": {"cell": {"a": 29.822, "b": 6.733, "c": 9.532, "beta": 91.77}, "sites": [["Ag", "8f", 0.0289, 0.1014, 0.4054], ["Ag", "8f", 0.1062, 0.15, 0.7025], ["Ag", "8f", 0.1846, 0.1819, 0.9814], ["W", "4e", 0, 0.5645, 0.25], ["W", "8f", 0.1648, 0.3074, 0.344], ["Te", "8f", 0.08, 0.3584, 0.037], ["Te", "8f", 0.2293, 0.3687, 0.6455], ["O", "8f", 0.0296, 0.3053, 0.1482], ["O", "8f", 0.0329, 0.2726, 0.6518], ["O", "8f", 0.0463, 0.4968, 0.8893], ["O", "8f", 0.0828, 0.1156, 0.9465], ["O", "8f", 0.1248, 0.1861, 0.2304], ["O", "8f", 0.1473, 0.4392, 0.8369], ["O", "8f", 0.1499, 0.2374, 0.5163], ["O", "8f", 0.2075, 0.367, 0.1743], ["O", "8f", 0.2091, 0.0567, 0.336], ["O", "8f", 0.2278, 0.4119, 0.4474]], "relaxed_in": "r²SCAN", "starting_structure": "a measured one from the Crystallography Open Database"}, "values": {"host_band_gap_eV": 3.89, "stable_charges": null, "transition_levels": [{"charges": "-1/-2", "above_valence_band_eV": null, "below_conduction_band_eV": null}, {"charges": "-2/-6", "above_valence_band_eV": null, "below_conduction_band_eV": null}], "formation_energy_with_fermi_level_at_valence_band_top_eV": {"+1": null, "-1": null, "-2": 6.95, "-4": null, "-6": 14.19}, "formation_energy_with_fermi_level_in_mid_gap_eV": null, "growth_for_these_energies": {"chemical_potentials_from_elements_at_0_K_eV": {"W": -6.82}, "in_equilibrium_with": ["the phases into which the crystal would decompose, in its place", "solid WO₃ from the Materials Project", "solid Ag₁₃O₆Te (structure by analogy)", "solid AgTeO₃ from the Materials Project", "solid Ag₂WTe₄O₁₂ (structure by analogy)"]}, "unpaired_electrons": {"-2": 2, "-6": 0}}, "ground_state": {"method": "r²SCAN", "program": "our DFT code", "energy_above_hull_meV_per_atom": 10, "magnetic_order": "none"}, "notes_on_the_results": {"notes": ["Aligned by the mean electrostatic potential, HSE06's valence-band top lies 0.78 eV below r²SCAN's, and its conduction-band bottom 0.37 eV above r²SCAN's, whose gap is 2.73 eV with the supercell's settings. These values leave out spin–orbit coupling, which narrows the ground state's gap by 0.11 eV. Unless it is said below, a deep level stays put while those edges move, so its depth changes by that edge's shift.", "The formation energies and levels are from single points in our DFT code with r²SCAN, at the same k-point, on the structures that VASP relaxed: the perfect cell's and the defect's at charges of +2, +1, 0, −1, −2, −3, −4, −5 and −6, and also as the trapped hole distorts it. The elements' energies are our DFT code's too, as the chemical potentials are. The structures, the spins, the orbitals that decide which states count and the relaxation that follows a capture are VASP's. So are r²SCAN's own gap and band edges above.", "The level (−2/−6) is where those two charges cross, but the charge −3 may be stable between them, since its hole might trap itself in so polar a crystal, and no distortion that would trap it was calculated. The charge of −2 may not be stable at all, since the state at a charge of −3 may lie lower.", "At a charge of −6, one Ag atom nearby moves 1.5 Å towards the site, and then has 4 O at 2.22 to 2.58 Å, while 2 other Ag atoms move 0.8 to 1.2 Å towards the site. At a charge of −2, with two unpaired electrons and 90% of the atoms' spin on two O, one O atom nearby moves 2.2 Å, into the empty site, and then has 1 O at 1.23 Å. At a charge of +1, with one unpaired electron and 80% of the atoms' spin on three O, one O atom nearby moves 2.1 Å, into the empty site, and then has 2 O at 1.37 Å, and 5 atoms have between them formed 3 O–O bonds of 1.36 to 1.46 Å.", "At a charge of −4 it or the atoms near it can rearrange, but the best such structure that was found misses being stable by 0.41 eV where it comes nearest: its 5 nearest O (at first 1.78 to 2.15 Å away) move by up to 0.7 Å outwards, and two O have formed a bond of 1.47 Å.", "By these energies the crystal can't form from O₂ at 1000 K and 1 bar (−1.10 eV for O), so, of the growths that its competing phases allow, the one that needs the least of that gas is taken, whether or not it is the best. These energies put the crystal 10 meV per atom above its competing phases of other formulas, which is within the functional's error, so it is taken as level with them, which narrows the chemical potentials' range or fixes them.", "At a charge of −4 at least one starting structure didn't settle, or rearranged the whole cell, and is left out. It didn't settle on every site, so a lower one may have been missed. At a charge of −4 or above, the vacancy's holes can bond the anions around it in many ways. So further starting structures brought those anions together, or moved one towards the empty site. The most promising new structures, if any, were also relaxed in r²SCAN, and count where it finds them clearly lower. A still lower one isn't ruled out. At a charge of −6 the correction for the cell's size is 2.5 eV. It takes the charge as a point, and hasn't been tested here at so high a charge, so what rests on that state is less sure than usual.", "States at a charge of +2, 0, −1 and −3 aren't counted, since this method can't put a further, loosely held hole on the same footing as the trapped first one.", "With the Fermi level at the valence-band top, Te on W's site and a distant vacancy of Te together cost 1.7 eV less by VASP, so there this vacancy may turn into such a pair. Whether a charge more positive than −1 is stable isn't known, since that turns on an energy that this method can't give.", "With the Fermi level near enough to the conduction-band bottom its energy is below zero, so it would form until it had pushed the Fermi level back.", "The size correction reaches 2.5 eV, so the energy at a charge of −6 is less sure. Each charge's spin was chosen at a k-point that splits degenerate levels, and in PBEsol unless another came close there, so a higher one may be the true one. Only the nearest neighbours are listed, so longer bonds may be left out. In such a compound of W, HSE06's gap may be too wide as well as too narrow, and the levels' depths err with it. The edges' error also passes into the formation energies of charged states, and of those with a shallow or localised carrier.", "Separate calculations, on this crystal or similar ones, suggest that, at a charge of +1, −1, −4 or −5, the vacancy may have a lower structure than this search found. So the values that this is estimated to change most aren't given, and others may be off by some tenths of an eV. The other values and notes are for the structures that were found, which may persist behind a barrier that wasn't calculated.", "The remaining notes are on the crystal's structure and ground state.", "The ground state's band edges weren't searched for again with spin–orbit coupling, so its gap with that may be too wide."]}, "run_times": {"this_property": ["Our DFT code, r²SCAN single point (66 atoms, 15 k-points): 19 s on 16 vCPUs (AMD EPYC).", "Our DFT code, HSE06 single point with band energies (66 atoms, 6 k-points, bands at 5 k-points): 8.6 min on 32 vCPUs (AMD EPYC).", "Our DFT code, r²SCAN single point with band energies (66 atoms, 25 k-points, bands at 4 k-points): 22 s on 16 vCPUs (AMD EPYC).", "Our DFT code, r²SCAN DFPT Γ-point phonons, permittivity and Born charges with their ground state (66 atoms, 25 k-points, further k-points of its own for the field's response): 34 min on 16 vCPUs (AMD EPYC).", "pydefect, finite-size charge corrections, 88 runs: 2 to 8 s each on 4 vCPUs, summing to 4.2 min.", "Our DFT code, r²SCAN single point, 11 runs (1 k-point): from 58 s (132 atoms) to 11 min (131 atoms, spin-polarised, charged cell) on 4 vCPUs (Intel Xeon), summing to 46 min.", "Our DFT code, r²SCAN single point with band energies (66 atoms, 25 k-points, bands at 12 k-points): 2.6 min on 4 vCPUs (Intel Xeon).", "Its runs, timed or not, include those on the perfect crystal, and any on an element, but not those behind its hull of competing phases."]}}